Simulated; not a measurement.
{"material": "amorphous SiO₂/largely crystalline HfO₂ with an oxide layer of 75% Mg and 25% Ca", "family": "dipole layers between amorphous silica and largely crystalline hafnia", "design": {"dopant": "Mg", "codopant": "Ca", "share": 25}, "added_cations_1e14_per_cm2": {"Ca": 1.81, "Mg": 5.44}, "method": "Learned potentials made this structure. NEP89 quenched the two films, and PET-MAD relaxed them, and then, with every mass set to 25 u, melted the middle of the stack at 5000 K, held it at 3200 K for 4.5 ps, cooled it to 1400 K in 9 ps and then to 100 K, and relaxed it. r²SCAN at 500 eV (PAW, Γ point, dipole correction) then relaxed it for up to 12 steps, towards 0.12 eV/Å. Atoms tagged 0 stayed where the potentials put them, and those tagged 2 moved as one body. The undoped stacks' and crystalline oxides' values were calculated beforehand in the DFT code, with the same PAW files. A threshold shift is the vacuum step of a blank, which is the same stack with a layer of HfO₂, less this stack's.", "check_against_measurements": "This method missed its check: for six elements, differences between mean shifts were 0.32 V off, where 0.25 was allowed and predicting no change gives 0.44. That supports a large change's direction, and not its size. The other quantities are unchecked. No measured shift was compared for Ca.", "limits": "There is no silicon channel, gate metal or fixed charge, and the layer was put at the interface by hand. The potentials have no explicit long-range electrostatics. PET-MAD's energies favour large dipoles more than r²SCAN's do, so it probably exaggerates differences between layers. The slab's free faces can set its gap. The melt's height is fixed by an assumed volume for each oxide, which the added thickness mostly repeats.", "note": "This is one small glass. Its step scatters from glass to glass by 0.6 to 1.2 V, depending on the layer, so only the mean of many is a prediction. A state's shares are as the DFT code divides it among the atoms, and another division would give other shares.", "zero_of_the_shifts": "The blank only adds HfO₂ to HfO₂, which should shift nothing, yet its vacuum step lies 0.26 ± 0.05 V from that of the stack with no layer, for an unknown cause. So the zero of these shifts is unsure by about that much, and those from the blank were mostly more negative than the measured ones.", "threshold_shift_of_all_cells_V": {"mean": -0.391, "standard_error": 0.074, "cells": 128, "mean_from_the_stack_with_no_layer": -0.126}, "r2SCAN": {"vacuum_step_hafnia_less_silica_eV": -1.275, "slab_gap_eV": 3.552, "highest_filled_state_shares": {"Si": 0.02, "O": 0.96, "Hf": 0.01, "Mg": 0.0, "Ca": 0.01}, "lowest_empty_state_shares": {"Si": 0.0, "O": 0.52, "Hf": 0.48, "Mg": 0.0, "Ca": 0.0}, "threshold_shift_V": 0.114, "largest_force_left_eV_per_angstrom": 0.059, "dopants": {"Ca": {"effective_coordination_number": 5.4, "oxygen_bond_angstrom": 2.356, "share_of_its_oxygens_on_Si": 0.83, "share_of_its_oxygens_on_Hf": 0.58}, "Mg": {"effective_coordination_number": 4.23, "oxygen_bond_angstrom": 2.065, "share_of_its_oxygens_on_Si": 0.52, "share_of_its_oxygens_on_Hf": 0.67}}, "Si_O_Si_bridges": 39, "oxygens_on_one_Si": 18, "O_O_bonds": 0}, "structure_from_the_learned_potentials": {"cell_angstrom": [10.5, 10.5, 29.0], "elements": "Si Si O O Si O Si O Si Si O O O O O O Si O O Si O O Si O O O O O Si O O O O Si O O Si Si O O Si O Si Si O O Si Si O O O O O O Si O O O O O O O Si O O Si O Si Si O O Si O O O O O O Hf O Hf O O O Hf O O O O O O O Hf O O Hf O O O Hf O Hf Hf Hf Hf O Hf O Hf Hf O Hf O O O O O Hf O O Hf Hf O O Hf Hf O O O O O O O O O Hf Hf O O O Hf O Hf Hf O Mg O O Mg Mg O Mg O Mg Ca Ca O O O Mg", "tags": "0101000011100001110111100100111111100110000111000101011000111001111011102221111221112111112212221111212212212112212121122121211112111222112111121111111111111111", "positions_angstrom": [[4.026, 0.804, 6.365], [6.811, 3.87, 15.15], [7.85, 9.579, 5.518], [7.911, 6.959, 10.177], [6.425, 9.243, 6.276], [7.815, 1.216, 8.732], [9.622, 6.257, 6.194], [5.628, 2.714, 9.012], [4.491, 7.964, 11.096], [2.916, 2.575, 10.85], [4.937, 7.005, 12.321], [0.784, 2.546, 5.674], [5.471, 4.987, 5.725], [0.204, 5.222, 5.493], [9.85, 6.064, 7.812], [5.334, 7.611, 9.716], [6.884, 2.02, 9.772], [1.657, 10.242, 9.939], [6.724, 6.075, 7.786], [6.514, 6.548, 9.35], [10.194, 4.144, 9.621], [3.912, 3.859, 10.589], [9.552, 3.03, 10.626], [9.876, 7.841, 5.847], [8.093, 5.905, 5.684], [4.685, 9.528, 11.415], [2.8, 4.302, 5.613], [1.184, 4.244, 7.686], [3.068, 4.486, 15.184], [6.213, 1.125, 10.904], [1.614, 6.056, 9.518], [2.474, 2.059, 9.389], [5.854, 2.539, 15.366], [4.862, 4.091, 9.275], [5.909, 5.153, 9.963], [3.598, 0.368, 7.898], [8.024, 10.09, 8.642], [1.847, 6.457, 11.108], [10.242, 1.993, 16.492], [4.524, 2.376, 6.208], [1.084, 0.961, 5.977], [5.212, 10.276, 5.892], [9.383, 9.387, 6.088], [8.602, 8.382, 10.855], [9.585, 3.779, 12.057], [0.345, 2.817, 14.151], [1.238, 4.073, 6.074], [2.177, 0.593, 8.687], [4.113, 4.438, 7.866], [3.728, 1.434, 11.734], [6.049, 7.687, 5.878], [2.855, 7.744, 10.968], [2.629, 0.649, 5.496], [7.732, 9.534, 10.126], [5.125, 0.503, 11.927], [6.734, 9.429, 7.878], [9.28, 9.691, 7.694], [1.032, 0.646, 7.564], [7.928, 3.082, 10.37], [10.087, 1.43, 10.506], [2.633, 5.556, 12.284], [10.432, 10.447, 5.395], [4.257, 4.004, 6.308], [5.696, 0.543, 13.387], [6.593, 4.634, 13.718], [0.29, 10.414, 10.842], [0.375, 6.287, 11.741], [0.467, 5.274, 8.706], [9.634, 2.179, 14.991], [8.566, 8.214, 12.435], [0.514, 10.325, 12.421], [6.55, 6.152, 6.191], [5.463, 9.824, 22.793], [7.929, 8.404, 21.45], [2.914, 9.947, 22.906], [9.83, 5.642, 14.064], [1.488, 6.387, 19.149], [0.242, 1.276, 20.94], [0.554, 0.965, 17.932], [10.436, 9.975, 22.949], [9.765, 1.4, 22.596], [0.901, 9.791, 16.931], [0.24, 8.234, 20.903], [3.207, 3.056, 14.397], [9.532, 4.738, 22.463], [6.813, 8.065, 17.18], [1.872, 2.921, 19.224], [10.008, 5.548, 17.06], [4.454, 3.52, 19.004], [0.011, 5.03, 20.683], [3.025, 6.605, 22.834], [7.953, 4.552, 21.279], [3.683, 1.734, 19.064], [0.529, 3.064, 22.743], [8.398, 6.43, 22.924], [6.685, 10.009, 21.223], [3.293, 4.021, 16.704], [3.526, 8.896, 17.927], [5.44, 5.112, 20.746], [1.464, 8.343, 18.45], [5.493, 1.348, 20.987], [2.722, 8.975, 15.763], [4.168, 8.287, 22.344], [1.858, 3.06, 21.217], [0.733, 4.544, 12.996], [2.681, 8.314, 20.93], [1.57, 10.01, 21.3], [5.094, 1.24, 17.68], [4.22, 1.1, 22.597], [0.242, 6.686, 15.472], [1.597, 10.208, 19.322], [9.59, 8.079, 22.501], [0.338, 6.49, 22.805], [5.404, 8.183, 20.599], [2.758, 4.852, 20.989], [9.084, 0.772, 14.344], [5.746, 1.791, 23.605], [6.159, 4.683, 18.633], [6.55, 10.017, 19.191], [8.616, 3.01, 23.305], [6.894, 6.379, 21.406], [9.697, 6.029, 18.863], [8.004, 0.92, 21.875], [3.17, 0.335, 15.042], [4.288, 4.988, 22.498], [7.146, 1.12, 18.058], [1.63, 8.055, 14.332], [1.664, 5.207, 14.844], [6.518, 4.862, 16.451], [3.444, 3.064, 22.667], [1.758, 7.35, 16.765], [7.647, 6.08, 19.278], [7.27, 3.026, 18.586], [5.517, 6.816, 22.78], [2.698, 1.196, 21.075], [1.652, 6.514, 21.236], [3.966, 1.895, 15.95], [4.889, 6.318, 18.093], [5.976, 4.343, 23.285], [9.411, 8.313, 15.4], [8.551, 9.061, 17.022], [7.376, 0.144, 16.356], [5.302, 8.252, 18.513], [6.805, 2.857, 22.365], [4.31, 8.013, 15.263], [9.696, 9.42, 13.645], [1.71, 3.022, 11.793], [10.058, 8.995, 10.395], [2.838, 4.728, 18.545], [4.843, 5.07, 12.732], [9.826, 7.956, 18.341], [5.39, 6.513, 16.001], [9.093, 0.243, 18.29], [3.342, 7.081, 13.688], [1.909, 1.33, 13.389], [8.309, 5.757, 12.5], [2.593, 1.43, 17.411], [4.212, 5.486, 14.627], [8.27, 3.103, 15.124], [7.068, 0.989, 14.602]]}, "structure_after_r2SCAN": {"cell_angstrom": [10.5, 10.5, 29.0], "elements": "Si Si O O Si O Si O Si Si O O O O O O Si O O Si O O Si O O O O O Si O O O O Si O O Si Si O O Si O Si Si O O Si Si O O O O O O Si O O O O O O O Si O O Si O Si Si O O Si O O O O O O Hf O Hf O O O Hf O O O O O O O Hf O O Hf O O O Hf O Hf Hf Hf Hf O Hf O Hf Hf O Hf O O O O O Hf O O Hf Hf O O Hf Hf O O O O O O O O O Hf Hf O O O Hf O Hf Hf O Mg O O Mg Mg O Mg O Mg Ca Ca O O O Mg", "tags": "0101000011100001110111100100111111100110000111000101011000111001111011102221111221112111112212221111212212212112212121122121211112111222112111121111111111111111", "positions_angstrom": [[4.026, 0.804, 6.365], [6.759, 3.848, 15.092], [7.85, 9.579, 5.518], [7.882, 6.977, 10.156], [6.425, 9.243, 6.276], [7.815, 1.216, 8.732], [9.622, 6.257, 6.194], [5.628, 2.714, 9.012], [4.463, 7.961, 11.052], [2.906, 2.578, 10.829], [4.92, 7.002, 12.273], [0.784, 2.546, 5.674], [5.471, 4.987, 5.725], [0.204, 5.222, 5.493], [9.85, 6.064, 7.812], [5.288, 7.59, 9.669], [6.885, 2.024, 9.768], [1.652, 10.24, 9.935], [6.724, 6.075, 7.786], [6.492, 6.547, 9.336], [10.203, 4.147, 9.627], [3.913, 3.859, 10.588], [9.547, 3.027, 10.612], [9.876, 7.841, 5.847], [8.093, 5.905, 5.684], [4.666, 9.531, 11.32], [2.8, 4.302, 5.613], [1.184, 4.244, 7.686], [3.032, 4.469, 15.142], [6.221, 1.151, 10.923], [1.626, 6.058, 9.498], [2.462, 2.068, 9.37], [5.824, 2.505, 15.32], [4.862, 4.088, 9.27], [5.903, 5.152, 9.962], [3.598, 0.368, 7.898], [8.024, 10.09, 8.642], [1.817, 6.459, 11.088], [10.157, 1.973, 16.446], [4.524, 2.376, 6.208], [1.084, 0.961, 5.977], [5.212, 10.276, 5.892], [9.383, 9.387, 6.088], [8.582, 8.387, 10.838], [9.563, 3.763, 12.048], [0.313, 2.801, 14.117], [1.238, 4.073, 6.074], [2.177, 0.593, 8.687], [4.113, 4.438, 7.866], [3.71, 1.422, 11.693], [6.049, 7.687, 5.878], [2.823, 7.751, 10.968], [2.629, 0.649, 5.496], [7.719, 9.555, 10.133], [5.098, 0.488, 11.881], [6.734, 9.429, 7.878], [9.28, 9.691, 7.694], [1.032, 0.646, 7.564], [7.928, 3.097, 10.343], [10.076, 1.426, 10.49], [2.598, 5.557, 12.264], [10.432, 10.447, 5.395], [4.257, 4.004, 6.308], [5.626, 0.471, 13.359], [6.541, 4.606, 13.659], [0.272, 10.408, 10.818], [0.333, 6.271, 11.684], [0.467, 5.274, 8.706], [9.577, 2.179, 14.938], [8.53, 8.212, 12.414], [0.483, 10.311, 12.398], [6.55, 6.152, 6.191], [5.315, 9.779, 22.734], [7.781, 8.36, 21.392], [2.765, 9.903, 22.848], [9.798, 5.649, 14.008], [1.344, 6.349, 19.088], [0.089, 1.245, 20.883], [0.492, 0.97, 17.888], [10.288, 9.931, 22.89], [9.617, 1.356, 22.538], [0.86, 9.788, 16.883], [0.091, 8.177, 20.851], [3.168, 3.04, 14.354], [9.384, 4.694, 22.405], [6.773, 8.026, 17.127], [1.727, 2.848, 19.152], [9.913, 5.55, 17.005], [4.329, 3.49, 18.966], [-0.135, 4.988, 20.626], [2.876, 6.56, 22.775], [7.805, 4.508, 21.221], [3.606, 1.692, 19.017], [0.38, 3.019, 22.684], [8.25, 6.386, 22.865], [6.536, 9.964, 21.164], [3.252, 4.006, 16.661], [3.458, 8.89, 17.903], [5.294, 5.066, 20.69], [1.374, 8.32, 18.391], [5.344, 1.304, 20.929], [2.68, 8.957, 15.732], [4.02, 8.242, 22.286], [1.71, 3.015, 21.158], [0.712, 4.534, 12.972], [2.533, 8.27, 20.872], [1.421, 9.966, 21.241], [5.025, 1.22, 17.642], [4.072, 1.056, 22.538], [0.191, 6.678, 15.424], [1.473, 10.178, 19.274], [9.442, 8.035, 22.442], [0.19, 6.446, 22.746], [5.25, 8.162, 20.531], [2.61, 4.808, 20.931], [9.02, 0.78, 14.283], [5.597, 1.746, 23.546], [6.047, 4.652, 18.577], [6.457, 9.997, 19.134], [8.467, 2.966, 23.246], [6.746, 6.334, 21.348], [9.588, 6.019, 18.8], [7.856, 0.876, 21.817], [3.116, 0.312, 14.997], [4.139, 4.943, 22.44], [7.085, 1.096, 17.995], [1.606, 8.034, 14.294], [1.619, 5.183, 14.824], [6.452, 4.832, 16.395], [3.296, 3.02, 22.609], [1.71, 7.321, 16.726], [7.519, 6.06, 19.24], [7.163, 2.999, 18.54], [5.368, 6.772, 22.722], [2.55, 1.152, 21.017], [1.503, 6.47, 21.177], [3.917, 1.864, 15.902], [4.821, 6.305, 18.032], [5.828, 4.299, 23.226], [9.377, 8.314, 15.35], [8.488, 9.047, 16.959], [7.292, 0.117, 16.294], [5.24, 8.235, 18.441], [6.657, 2.813, 22.307], [4.274, 7.996, 15.249], [9.653, 9.426, 13.612], [1.699, 3.021, 11.77], [10.041, 8.988, 10.366], [2.687, 4.66, 18.482], [4.796, 5.053, 12.663], [9.738, 7.943, 18.286], [5.345, 6.491, 15.957], [9.019, 0.215, 18.229], [3.323, 7.088, 13.647], [1.875, 1.313, 13.349], [8.279, 5.735, 12.44], [2.54, 1.4, 17.35], [4.168, 5.472, 14.574], [8.237, 3.128, 15.069], [7.015, 0.958, 14.536]]}, "run_times": ["melt and quench of 2 cells with the learned potential PET-MAD, 64 runs (160 atoms): 2,763 to 6,867 s each on 4 vCPUs (AMD EPYC).", "r²SCAN relaxation, 128 runs (160 atoms): 96 to 1,149 s each on 16 vCPUs (AMD EPYC, Intel Xeon).", "HSE06 single point, 4 runs (160 atoms): 396 to 776 s each on 16 vCPUs (AMD EPYC, Intel Xeon)."]}